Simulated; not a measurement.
{"formula": "K3AlO3", "space_group": "C2/m", "property": "lattice thermal conductivity", "of": {"temperature_K": 300}, "method": {"name": "the phonons' Boltzmann equation by relaxation times, with three-phonon and isotope scattering, and wave-like tunnelling between branches, on forces from r²SCAN", "program": "The DFT code and phono3py 4.13, with our own scripts for the force constants", "known_error": "In our tests near 300 K, some in PBEsol, crystals that were too anharmonic for this method or had imaginary modes came out at 0.3 to 4 times the measured value."}, "notes": ["The crystal is taken as perfectly ordered, and any mixing of its elements on one kind of site, as in a solid solution, would usually lower the conductivity, and greatly if their masses differ widely.", "An element's sites are numbered in the order in which the structure lists them.", "Wavevectors q are in the reciprocal axes of the conventional cell. After ≡ comes the shortest equivalent one.", "The remaining notes are on the crystal's structure and ground state.", "The gap in r²SCAN is typically 20 to 30% too narrow, by our tests."], "caution": "Some of these results are doubtful; see the notes after them.", "structure": {"cell": {"a": 6.977, "b": 10.969, "c": 6.433, "beta": 102.7}, "sites": [["K", "4g", 0, 0.1952, 0], ["K", "4h", 0, 0.2659, 0.5], ["K", "4i", 0.3718, 0, 0.1472], ["Al", "4i", 0.1623, 0, 0.6455], ["O", "4i", 0.0993, 0, 0.3541], ["O", "8j", 0.2171, 0.3687, 0.2378]], "relaxed_in": "r²SCAN", "starting_structure": "a calculated one from the Materials Project"}, "values": {"conductivity_W_per_m_K": null}, "ground_state": {"method": "r²SCAN", "program": "dft", "energy_above_hull_meV_per_atom": 0, "magnetic_order": "none"}, "notes_on_the_results": {"notes": ["The conductivity isn't settled, since the fitted force constants give imaginary phonons, among them one of 15i cm⁻¹ at the zone-boundary point q = (1, 0, 0) ≡ (0, 1, 0) (in the Brillouin zone of C2/m), with 64% of its kinetic energy on K (34% on K2 and 17% on K3) and 35% on O (22% on O2 and 13% on O1), so the crystal may be unstable at 0 K in this method, though the error from the fit or the k-points can be as large in a soft mode.", "With the imaginary modes simply left out, phono3py gives 1.8 W/(m K) at 300 K, as a mean over directions, with principal values from 1.4 to 2.4. That is by relaxation times and tunnelling, and without four-phonon scattering. It may be far off, and counts as no value. In our test in DFT, five real crystals with modes of up to 110i cm⁻¹ came out at 0.3 to 1.9 times their measured conductivities.", "Its harmonic spectrum, by frozen waves, leaves it unsettled whether any mode is imaginary. The lowest came out at 13i cm⁻¹ at the zone-boundary point q = (1, 0, 0) ≡ (0, 1, 0).", "The remaining notes are on the crystal's structure and ground state.", "Learned potentials relaxed some other structures of this formula and put them higher, and DFT didn't calculate them, so one may still be lower."]}, "run_times": {"this_property": ["Drawing of randomly displaced supercells: 2 s on 4 vCPUs (AMD EPYC).", "r²SCAN single point, 46 runs: from 7 s (70 atoms, 4 k-points) to 21 s (70 atoms, 9 k-points) on 16 vCPUs (AMD EPYC), summing to 8.1 min.", "r²SCAN single point, 58 runs: from 14 s (42 atoms, 4 k-points) to 28 s (42 atoms, 2×2×2 k-mesh) on 4 vCPUs, summing to 22 min.", "r²SCAN DFPT permittivity and Born charges with their ground state (14 atoms, 48 k-points, further k-points of its own for the field's response): 12 s on 16 vCPUs (AMD EPYC).", "phono3py, harmonic phonons, after a fit of force constants to given forces (14 atoms, 630 q-points): 60 s on 16 vCPUs (AMD EPYC).", "phono3py, phonon Boltzmann transport by relaxation times with three-phonon scattering, after a fit of force constants to given forces (14 atoms, 630 q-points): 6.9 min on 16 vCPUs (Intel Xeon).", "Together these used 5.8 vCPU-hours."]}}